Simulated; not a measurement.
{"formula": "TiCoSn", "space_group": "Pnma", "property": "electric field gradients and quadrupole couplings", "method": {"name": "r²SCAN", "program": "dft", "known_error": "In our tests on 74 crystals, none a known magnet or with a U, 83 quadrupole couplings lay typically 10% from the measured ones, but small ones can be far off, and in four salts with nearly degenerate d orbitals Fe's Mössbauer splittings were mostly 1.6 to 3 times too large."}, "notes": ["The gradients are for atoms at rest. Vzz is the tensor's principal value of largest size. A coupling is the size of eQVzz/h, for the isotope's tabulated quadrupole moment Q (Stone, IAEA, INDC(NDS)-0833, 2021).", "Spin–orbit coupling is left out, which can move the gradients at and beside Sn. In our tests it moved some heavy elements' by next to nothing, and Bi's in Bi₂Se₃ by over half.", "The gradients are those of the magnetic state, whose order, uneven filling of the orbitals or slight distortion can give a site a gradient or an asymmetry that the structure's symmetry forbids. Where it makes a site's atoms differ, the largest is given. An NQR line leaves out the hyperfine field of that order, which would split it.", "The remaining notes are on the crystal's structure and ground state.", "r²SCAN puts the magnetic metals Cr, Fe and Co too low in energy beside many of their compounds, so one that has been made can seem unstable, most of all where that element is among its competing phases.", "r²SCAN can give a metal moments that are too large, or that the real one lacks, and can choose the wrong order."], "caution": "Some of these results are doubtful; see the notes after them.", "values": {"sites": {"Ti": {"Vzz_1e21_V_per_m2": -1.34, "asymmetry": 0.03, "isotope": "49Ti", "quadrupole_coupling_size_MHz": 7.99, "highest_NQR_line_MHz": 1.71}, "Co": {"Vzz_1e21_V_per_m2": -2.25, "asymmetry": 0.61, "Vzz_axis": "at 49° to its shortest bond (to Ti)", "isotope": "59Co", "quadrupole_coupling_size_MHz": 22.9, "highest_NQR_line_MHz": 4.71}, "Sn": {"Vzz_1e21_V_per_m2": 7.6, "asymmetry": 0.12}}}, "structure": {"cell": {"a": 6.384, "b": 4.248, "c": 7.348}, "sites": [["Ti", "4c", 0.0001, 0.25, 0.2499], ["Co", "4c", 0.1372, 0.25, 0.5721], ["Sn", "4c", 0.233, 0.25, 0.9121]], "relaxed_in": "r²SCAN", "starting_structure": "a guess, made by putting other elements into a known structure and scaling its cell"}, "ground_state": {"method": "r²SCAN", "program": "dft", "energy_above_hull_meV_per_atom": 122, "magnetic_order": "antiferromagnetic"}, "notes_on_the_results": {"notes": ["By Löwdin's projections, Co's d orbitals hold 7.89 electrons, and dxy + dx²−y² − (dxz + dyz)/2 − dz² is −0.05, with z along the axis of Vzz. These counts move charge from anions to cations, so they compare only between sites with like neighbours, and to about 0.03 electron. A positive imbalance makes Vzz more positive, but uneven p orbitals, which aren't counted, often outweigh it.", "At Ti and Sn, a coarser mesh of k-points may change the gradient by up to a quarter, or by 0.04 × 10²¹ V/m² where it is small.", "The remaining notes are on the crystal's structure and ground state.", "The crystal's relaxation moved far from the starting structure.", "Another structure of this formula, one from the Materials Project in space group F-43m, lies 33 meV per atom below the crystal."]}, "run_times": {"this_property": ["r²SCAN single point with electric field gradients, 2 runs (12 atoms, spin-polarised): 56 s (432 k-points) and 1.7 min (924 k-points) on 16 vCPUs (AMD EPYC).", "r²SCAN single point (12 atoms, 432 k-points, spin-polarised): 68 s on 16 vCPUs (AMD EPYC).", "Together these used 60 vCPU-minutes."]}}